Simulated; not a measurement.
{"material": "amorphous Al₇₀Zr₁₂Ba₁₁Si₇ oxide", "nominal_atomic_percent": {"Al": 27.56, "Ba": 4.33, "O": 60.63, "Si": 2.76, "Zr": 4.72}, "how_its_cells_were_made": "The learned potential PET-MAD-S 1.6 cooled 6 melts of about 102 atoms (starting temperature 3000 to 3900 K) at 65 to 86 K/ps, with its pressure corrected to DFT's, to 45% of their starting temperature, and then to 300 K in a few ps. VASP, in r²SCAN+rVV10 without spin, then relaxed each glass's atoms and volume at 0 K. Springs kept the hot anions from pairing. So fast a quench leaves more disorder than a real glass has, and the composition may really crystallise or unmix.", "cell": "Number 1 of 6. One cell's values scatter about the glass's.", "atoms_in_the_cell": {"Al": 28, "Ba": 4, "O": 62, "Si": 3, "Zr": 5}, "structure": {"method": "A learned potential's quench, last relaxed in r²SCAN+rVV10 by our DFT code.", "cubic_cell_side_angstrom": 10.943, "positions_angstrom": {"Al": [[6.1, 1.15, 7.99], [1.09, 3.92, 0.85], [2.25, 5.49, 9.53], [6.57, 7.19, 3.59], [3.82, 3.23, 1.52], [7.94, 2.55, 5.73], [6.34, 7.54, 0.95], [1.28, 9.14, 5.62], [9.92, 9.56, 0.41], [5.53, 1.65, 3.92], [9.65, 2.56, 2.47], [3.1, 5.29, 6.23], [8.1, 2.69, 9.0], [9.12, 5.23, 4.32], [5.67, 9.32, 7.91], [4.77, 3.36, 9.19], [6.74, 10.24, 10.53], [10.47, 1.55, 10.81], [3.43, 7.7, 3.89], [6.09, 2.18, 0.48], [10.12, 0.45, 4.43], [3.71, 2.13, 6.36], [10.18, 8.47, 3.23], [3.02, 10.42, 7.72], [10.36, 4.33, 6.55], [1.18, 8.84, 9.62], [7.05, 5.01, 10.37], [3.99, 8.4, 10.33]], "Ba": [[9.99, 6.23, 10.89], [7.67, 6.6, 6.94], [10.05, 0.02, 7.76], [1.93, 0.06, 2.14]], "O": [[2.2, 2.75, 1.57], [4.48, 2.81, 10.89], [8.87, 1.17, 5.35], [0.96, 1.52, 9.81], [4.94, 2.5, 7.64], [2.6, 1.26, 7.48], [10.64, 0.12, 0.84], [10.81, 1.63, 3.37], [1.46, 9.9, 8.29], [4.55, 7.06, 0.75], [4.11, 9.44, 8.81], [0.31, 10.56, 5.45], [5.27, 2.45, 2.35], [6.43, 2.24, 9.6], [8.26, 4.39, 9.29], [2.61, 5.3, 0.38], [6.43, 6.1, 2.2], [3.58, 6.78, 9.31], [0.55, 5.17, 2.04], [0.51, 7.91, 6.64], [3.48, 9.44, 3.63], [3.0, 3.62, 5.89], [9.31, 10.0, 3.5], [9.78, 6.83, 3.77], [5.68, 8.91, 10.87], [8.77, 4.06, 3.02], [5.93, 7.55, 8.49], [7.42, 5.9, 4.47], [6.6, 2.9, 4.58], [3.16, 4.02, 8.91], [4.61, 5.81, 6.99], [2.97, 9.5, 6.14], [5.1, 7.66, 4.35], [7.57, 2.05, 7.4], [2.62, 6.45, 4.96], [6.89, 3.81, 0.78], [1.77, 5.54, 7.42], [6.24, 0.48, 0.77], [10.45, 2.97, 0.93], [2.68, 6.88, 2.51], [2.39, 8.9, 10.88], [4.19, 1.22, 4.91], [7.43, 6.62, 10.84], [4.28, 4.77, 2.23], [9.12, 1.54, 9.73], [6.17, 0.01, 3.78], [1.03, 7.03, 9.19], [6.75, 10.53, 8.8], [4.98, 10.94, 7.07], [0.86, 4.33, 9.99], [10.37, 8.99, 9.8], [10.9, 4.9, 4.96], [10.36, 8.31, 1.53], [10.85, 2.92, 7.38], [5.59, 5.01, 9.3], [0.89, 8.36, 3.98], [8.72, 4.15, 5.87], [6.99, 8.49, 2.44], [8.21, 1.55, 2.27], [8.19, 9.83, 0.47], [10.17, 5.82, 7.55], [6.28, 8.95, 6.27]], "Si": [[4.89, 6.31, 8.48], [0.61, 6.67, 7.62], [3.56, 6.03, 1.46]], "Zr": [[4.84, 9.9, 5.11], [7.61, 10.62, 2.37], [6.69, 4.24, 2.79], [0.91, 6.18, 3.67], [1.52, 2.78, 8.5]]}}, "density": {"method": "The volume that VASP's r²SCAN+rVV10 gave after the learned potential's quench.", "known_error": "It was 4% from the measured density (root mean square) in 45 oxide glasses and dense films.", "g_per_cm3": 3.59}, "thermal_conductivity": {"method": "Calculated by the harmonic theory of Allen and Feldman, in r²SCAN+rVV10 without spin, by our plane-wave PAW DFT code. That relaxed the cell's atoms again at its volume, to 0.003 eV/Å, and found its force constants by perturbation theory, at 500 eV and Γ. They were interpolated to 4×4×4 wavevectors, with the long-ranged forces of the Born charges. A mode's diffusivity sums its couplings to the others by the heat flux, and we gave that sum's delta function a Gaussian's standard deviation of 1.4 meV, which is four spacings of the lower half of the modes. The modes have Bose–Einstein statistics, and the structure is frozen at every temperature. Anharmonicity, the long free paths of sound waves, any electrons' heat and a film's interfaces are left out.", "known_error": "It usually reads low, and it failed its check on films. For about 55 bulk oxide glasses at room temperature, it gave a median 0.8 of the measured value, and 0.65 to 1.1 for eight in ten. About a quarter of those were measured as diffusivities, which we multiplied by our own heat capacities. For 19 oxide and nitride films the median was 0.8 too, but that range was 0.5 to 1.6, and it predicted the changes between one laboratory's films no better than assuming none. In–Zn and In–Ga–Zn oxides read 0.45 to 0.75, and no oxide of Hf or Zr could be checked. Other temperatures are nearly unchecked, and the cold values can be much lower still, as Si₃N₄'s was at 100 K.", "at_300_k_w_per_m_k": 0.931, "along_x_y_and_z_at_300_k_w_per_m_k": [0.846, 1.05, 0.898], "by_temperature_w_per_m_k": {"100 K": 0.399, "150 K": 0.594, "200 K": 0.742, "250 K": 0.851, "300 K": 0.931, "400 K": 1.03, "500 K": 1.1, "600 K": 1.13}}, "dielectric_response": {"method": "Perturbation theory in r²SCAN+rVV10 by our DFT code, on a shifted 2×2×2 mesh, with the ions' part from the harmonic modes at Γ. One soft mode can dominate that part in a cell.", "known_error": "These weren't themselves checked against measurements. In 356 oxide cells both constants were a median 2% above those of a method in VASP, whose static constant erred by about 25% against measured oxides. That one was 1.6 to 1.8 times too high for five of nine films with much La or Zr, and only 0.4 to 0.6 of the four highest measured constants, those of Nb₂O₅, SrTa₂O₆, LaLuO₃ and a bismuth borate.", "electronic_dielectric_constant": 2.94, "static_dielectric_constant": 9.8, "mean_born_charges_e": {"Al": 2.71, "Ba": 2.71, "O": -1.91, "Si": 3.09, "Zr": 4.49}}, "run_times": ["r²SCAN+rVV10 relaxation, perturbation theory with a field and Allen–Feldman sums in our DFT code (102 atoms): 393 s on 16 vCPUs (AMD EPYC)."]}